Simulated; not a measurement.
{"formula": "Ba2US6", "space_group": "P4_2/nmc", "property": "vacancy", "of": {"defect": "S vacancy", "site": ["S", "8g", 0.25, 0.559, 0.4166], "charge": 0}, "method": {"name": "r²SCAN+rVV10 supercell, relaxed in a fixed cell", "program": "dft", "known_error": "In 25 pure metals the vacancy's energy was 0.3 eV from the measured one on average and up to 1.1 eV off, and five vacancies other than O's in compounds with a gap were 0.2 to 1.1 eV too low; no alloy or metallic compound was checked, and of magnetic compounds only two oxides, whose O vacancies were 0.3 and 0.9 eV too high."}, "notes": ["It is in a ferromagnetic supercell of 72 atoms that repeats every 10.9 Å.", "In the compound the chemical potential of S is at most its element's, and wherever it is lower, the vacancy costs less by as much.", "Only the neutral defect was calculated, though in a crystal with a gap a charged one may cost less.", "An element's sites are numbered in the order in which the structure lists them.", "The values leave out spin–orbit coupling.", "The remaining notes are on the crystal's structure and ground state.", "A partly filled 5f shell has several states in r²SCAN, and a calculation can end in one that is up to 0.1 eV per atom above the lowest, with another gap and another ranking of the magnetic orders.", "The ground state's moments on uranium are the spins alone, without the orbital moments that spin–orbit coupling brings. The real moments on uranium, and their order, may be quite different, or they may vanish.", "r²SCAN puts the filled 5f levels of uranium too high and the empty ones too low, so the real gap may be much wider than r²SCAN's.", "With spin–orbit coupling a gap in r²SCAN+rVV10 is usually too narrow, so it needn't be nearer the real one than the gap without.", "r²SCAN+rVV10 can choose the wrong magnetic order, or give one to a crystal that really has none."], "caution": "Some of these results are doubtful; see the notes after them.", "values": {"formation_energy_with_its_atom_put_in_its_element_eV": 0.58, "the_same_with_no_atom_moved_eV": 0.99, "element_as": "orthorhombic S₈ (space group Fddd)", "change_of_net_moment_muB": 0.0}, "structure": {"origin_choice": 2, "cell": {"a": 5.444, "c": 15.74}, "sites": [["Ba", "4c", 0.75, 0.25, 0.116], ["U", "2a", 0.75, 0.25, 0.75], ["S", "4d", 0.25, 0.25, 0.2274], ["S", "8g", 0.25, 0.559, 0.4166]], "relaxed_in": "r²SCAN+rVV10", "starting_structure": "a measured one from the Crystallography Open Database"}, "ground_state": {"method": "r²SCAN+rVV10", "program": "dft", "energy_above_hull_meV_per_atom": 0, "magnetic_order": "ferromagnetic", "kind_of_order_is_decided_in_this_method": false}, "notes_on_the_results": {"notes": ["Of the sites that DFT relaxed, the cheapest is S2. The energy with no atom moved is rough, since it adds the gain by relaxing as found on the relaxation's coarser k-points.", "Relaxing moves the nearest atom, S, by 0.74 Å inwards.", "The crystal's gap in r²SCAN+rVV10 is 0.45 eV, and the vacancy leaves no level deep in it, and no free electrons or holes.", "The final run's finer k-points lowered the vacancy's energy by 0.10 eV, which is included. The vacancy is set against the supercell relaxed without it, which lies 0.16 eV under the undistorted crystal. A learned potential (PET-OMat) gave DFT its first guesses, and found no other low minimum by pushing the atoms around this vacancy. From the undistorted crystal, DFT reached the same energy. Also relaxed: another S2, 0.03 eV higher (its largest move is S's 1.26 Å and its shortest new contact is Ba–S at 3.54 Å). Further sites were relaxed only with that potential, which puts S1 and another S1 higher, though it can misrank them.", "The supercell may have ended in another state of the 5f electrons than the perfect crystal, which would shift this energy.", "The remaining notes are on the crystal's structure and ground state.", "The magnetic order is undecided, since the lowest states are too close to rank with confidence.", "A distortion to a lower symmetry strains the crystal by up to 0.5% and shifts atoms by up to 0.02 Å, which is averaged out in the structure that is given."]}, "run_times": {"this_property": ["The learned potential PET-OMat, relaxations of a supercell with a vacancy (71 atoms, 4 defect positions): 52 s on 16 vCPUs (AMD EPYC).", "r²SCAN+rVV10 relaxation in a fixed cell, 5 runs (12 k-points, spin-polarised): from 2.4 min (72 atoms, 5 steps) to 5.9 min (71 atoms, 10 steps) on 16 vCPUs, summing to 17 min.", "r²SCAN+rVV10 single point, 7 runs (spin-polarised): from 7 s (18 atoms, 48 k-points) to 3.2 min (72 atoms, 24 k-points) on 16 vCPUs, summing to 11 min.", "Together these used 7.8 vCPU-hours.", "Its runs, timed or not, include those on the perfect crystal, but not any shared ones behind its element's energy."]}}